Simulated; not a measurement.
{"formula": "InP", "space_group": "P4_2/mnm", "property": "orbital make-up of the electronic states", "method": {"name": "r²SCAN+rVV10, with Löwdin's projections of the states", "program": "our DFT code", "known_error": "In our tests on 61 crystals, our DFT code and VASP agreed within 0.05 eV on a centre and 1 point on a share nine times in ten, but another choice of orbitals often changes a share by 10 to 60% of itself, and typically moves a centre by 0.1 eV, or by 0.3 for an early metal's d and 0.7 for a metal's p."}, "notes": ["Our DFT code projects the states on free atoms' orbitals, made orthogonal by Löwdin's method, and our own script averages over energy, so counts and shares are approximate.", "A shell's centre is the mean energy of the middle 80% of its filled states, over all its element's atoms, and its marks are the means around their 10% and 90% points. Its count includes its share of the bonds, so a formally empty shell has one too.", "Energies are from the valence-band top, and states are counted down to −17 eV. A shell may have gaps between its marks, so its centre is a mean and needn't be a level. Weight in a distant band can pull a mark far out, and the centre too.", "The shares of the highest filled and the lowest empty state are means over any states that are degenerate with them. Those within 0.3 eV can differ, since a flatter band nearby can outweigh that state.", "These states are calculated without spin–orbit coupling, which would split In 5p.", "The remaining notes are on the crystal's structure and ground state.", "The gap in r²SCAN+rVV10 is typically 20 to 30% too narrow, by our tests."], "caution": "Some of these results are doubtful; see the notes after them.", "structure": {"cell": {"a": 7.168, "c": 4.18}, "sites": [["In", "4f", 0.1779, 0.1779, 0], ["P", "4g", 0.182, 0.818, 0]], "relaxed_in": "r²SCAN+rVV10", "starting_structure": "a calculated one from the Alexandria database"}, "values": {"filled_shells": {"In 5s": {"electrons_per_atom": 1.0, "centre_eV": -5.95, "lower_mark_eV": -10.8, "upper_mark_eV": -3.1}, "In 5p": {"electrons_per_atom": 1.7, "centre_eV": null, "lower_mark_eV": null, "upper_mark_eV": -1.1}, "P 3p": {"electrons_per_atom": 3.9, "centre_eV": -2.46, "lower_mark_eV": -5.4, "upper_mark_eV": -0.8}}, "shares_within_0.3_eV_of_the_valence_band_top_percent": {"P 3p": 88, "In 5p": 9, "the rest": 3}, "shares_within_0.3_eV_of_the_conduction_band_bottom_percent": {"In 5s": 53, "P 3p": 9, "In 5p": 2, "the rest": 36}, "shares_of_the_highest_filled_state_percent": {"P 3p": 90, "In 5p": 6, "the rest": 3}, "shares_of_the_lowest_empty_state_percent": {"In 5s": 59, "the rest": 40}}, "ground_state": {"method": "r²SCAN+rVV10", "program": "our DFT code", "energy_above_hull_meV_per_atom": 79, "magnetic_order": "none"}, "notes_on_the_results": {"notes": ["Part of In 5p lies far down, among the s bands, which pull its lower mark down to −10.3 eV, and can pull its centre too, which comes out at −4.23 eV, so neither is given as a value.", "At the conduction-band bottom the band is so light that few k-points lie near it, so the shares within 0.3 eV of it may be off by 10 points.", "The rest of the states lies in shells that aren't named, such as most elements' outer s, or in no orbital, as between the atoms. At the lowest empty state it is so large that the named shells are a poor description.", "The remaining notes are on the crystal's structure and ground state.", "The crystal lies 79 meV per atom above another structure of this formula, a measured one (COD 9008852) in space group F-43m."]}, "run_times": {"this_property": ["Our DFT code, r²SCAN+rVV10 single point with density of states (8 atoms, 96 k-points, 832-point k-mesh for the density of states): 10 s on 16 vCPUs (AMD EPYC)."]}}